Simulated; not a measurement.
{"formula": "LaAl", "space_group": "Cmcm", "property": "surface energy and work function", "of": {"face": "(0 0 1)", "termination": "half a plane of Al, with La2Al at 1.44 Å beneath it as cut"}, "method": {"name": "r²SCAN on a slab", "program": "dft", "known_error": "In our r²SCAN tests, work functions were 0.2 eV too low on average and up to 0.7 (37 faces of 16 crystals), and five elements' mean surface energies within 21% of measurement; compounds' are untested."}, "notes": ["The surface stress is rough: in our test on one face of a metal, it went from 0.8 to 1.9 N/m with the mesh and the thickness.", "The cut leaves half of one plane on each side, and a face that ends in a whole plane can have very different values.", "The slab is bare and stoichiometric. A learned potential (PET-OMat) chose its cut and starting positions, from which r²SCAN relaxed it. A reconstruction may have been missed, and no other thickness was tried."], "caution": "Some of these results are doubtful; see the notes after them.", "values": {"surface_energy_J_per_m2": 1.02, "work_function_eV": 3.44, "tensile_surface_stress_averaged_over_directions_N_per_m": 0.7, "outer_atoms_move_out_from_slab_middle_A": {"Al": -0.29}}, "structure": {"cell": {"a": 9.473, "b": 7.793, "c": 5.756}, "sites": [["La", "8g", 0.1769, 0.3374, 0.25], ["Al", "4a", 0, 0, 0], ["Al", "4c", 0, 0.6989, 0.25]], "relaxed_in": "r²SCAN", "starting_structure": "a calculated one from the Materials Project", "slab": {"atoms": 48, "thickness_A": 17.3, "surface_cell": {"a": 7.79, "b": 9.47, "gamma": 90.0}}}, "ground_state": {"method": "r²SCAN", "program": "dft", "energy_above_hull_meV_per_atom": 0, "magnetic_order": "none"}, "notes_on_the_results": {"notes": ["Those differ slightly, which adds to the error of any difference between the runs, and can by itself fail a check.", "The cut breaks 21.7 La–Al (3.34 to 3.61 Å), 10.8 La–La (3.47 to 3.84 Å) and 5.4 Al–Al (2.75 to 2.88 Å) bonds per nm², for the two new faces together.", "Another cut of this face gives 1.04 J/m², as the mean of its two sides."]}, "run_times": {"this_property": ["The learned potential PET-OMat, first guess at the structure, which DFT may not use (8 atoms): 9 s on 4 vCPUs (Intel Xeon).", "The learned potential PET-OMat, screening and relaxations of candidate slabs, 3 runs (at most 112 atoms): from 37 s (1 face) to 2.8 min (13 faces) on 16 vCPUs (AMD EPYC), summing to 4.5 min.", "r²SCAN relaxation in a fixed cell (24 atoms, 35 k-points, cell with vacuum, 6 steps): 51 s on 4 vCPUs (AMD EPYC 9R45).", "r²SCAN relaxation in a fixed cell, 4 runs (cell with vacuum): from 29 s (24 atoms, 36 k-points, 5 steps) to 2.7 min (48 atoms, 25 k-points, 6 steps) on 16 vCPUs, summing to 5.1 min.", "r²SCAN single point (24 atoms, 70 k-points, cell with vacuum): 2.4 min on 4 vCPUs (Intel Xeon).", "r²SCAN single point, 2 runs: 45 s (8 atoms, 980 k-points) and 4.4 min (48 atoms, 42 k-points, cell with vacuum) on 4 vCPUs (Intel Xeon).", "r²SCAN single point, 7 runs: from 9 s (8 atoms, 972 k-points) to 1.8 min (24 atoms, 90 k-points, cell with vacuum) on 16 vCPUs, summing to 5.3 min.", "Together these used 4.5 vCPU-hours.", "These runs were for 5 cuts of its faces together."]}}